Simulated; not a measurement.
{"material": "amorphous Hf₀.₅Si₀.₅O₁.₂₂N₀.₅₂ on Si", "family": "amorphous insulators on silicon, germanium and other cubic channels", "design": {"channel": "Si", "host": "Si", "guest": "Hf", "share": 0.5, "nitrogen": 0.3}, "what": "one periodic stack of amorphous Hf₀.₅Si₀.₅O₁.₂₂N₀.₅₂ and Si(001), with two interfaces", "formula": "Hf23N28O66Si111", "method": "A stack is periodic, with two abrupt interfaces on Si(001), and has no native oxide, interlayer, hydrogen or fixed charge. The insulator has just enough extra anions to take the electrons of the faces' cut bonds. The insulator was melted and quenched between the faces by the learned potential PET-MAD, with every mass set to 25 u, under restraints that keep the channel whole, its back bonds free of anions, the anions apart and the film unpolarised. Then r²SCAN relaxed it for up to about eight steps at one k-point, with the channel's inner planes held, and lined up the two sides by the potentials at their atoms. The insulator's edges are medians over 6 cells of the glass alone, which PET-MAD quenched and r²SCAN relaxed. They are from PBE0 with 1/ε∞ of exact exchange, in one snapshot of PET-MAD's zero-point and 300 K vibrations. The channel's edges are HSE06's at r²SCAN's lattice, with the valence edge raised as spin–orbit coupling raises r²SCAN's. The code is our DFT code, but for the channel's lattice and spin–orbit shift and the glass's ε∞, which are VASP's.", "check_against_measurements": {"summary": "This method failed its check, against internal photoemission from one group on 12 channels and photoemission from seven groups on silicon. Between channels, a change in the insulator's conduction edge over the channel's valence edge was 0.68 eV off (root mean square), where 0.5 was allowed and predicting no change gives 0.70. A change of insulator was 0.69 eV off for electrons, against 0.64, and 0.87 for holes, against 0.92. Without silica, both were about twice as far off as predicting no change. Against internal photoemission, the conduction edges of insulators other than silica lay 0.5 eV too low on silicon, on average, and 0.5 eV too high on germanium. Barriers for holes were 0.7 eV too high on average, and Al₂O₃'s and HfO₂'s on silicon 0.9 to 2.3 eV too high. Nine of the alloy channels weren't compared, SiGe among them. The channel's gap, which the barrier for electrons subtracts, is unchecked, as are the density, the permittivity and the bonds.", "properties": {}}, "caveats": ["The potential feels no long-range field, and it sets where the ions near the interface end up, and so the interface's dipole. Melting eight pairs again in r²SCAN moved their mean barriers by up to 0.7 eV, and the standard errors leave that out.", "A stack has a gap if r²SCAN gives it over 0.3 eV at its one k-point. The others are averaged in, and the mean is unsound if they are the majority.", "By our own rule, a cell is partly crystallised if its cations' strongest Bragg peak is over half a perfect crystal's. Glassy ones have 0.15 to 0.4 of it, and some lie between.", "The hybrid's gaps of these glasses can miss those of real films by about 2 eV either way. Silica's is 9.9 eV against a measured 8.9 (Afanas'ev and Stesmans, 2000)."], "against_photoemission": "This very pair wasn't compared. In the check's Si₀.₅₇Hf₀.₄₃O₁.₂₆N₀.₄₉ on Si, the insulator's conduction edge over the channel's valence edge is 0.38 eV above one group's measured value, and the barrier for holes is 0.60 eV above one group's measured value. Nitrogen moves the valence edge, and this design may miss by another amount.", "this_stack": {"electron_barrier_ev": 1.941, "hole_barrier_ev": 2.432, "r2scan_gap_at_one_k_point_ev": 0.104}, "mean_of_all_stacks": {"electron_barrier_ev": 1.507, "hole_barrier_ev": 2.865, "percent_with_a_gap": 80.0}, "partly_crystallised": false, "strongest_bragg_peak_of_the_cations": 0.21, "mean_atom_of_the_channel_faces": {"bonds_to_insulator_anions": 1.812, "bonds_to_insulator_cations": 0.062, "bonds_along_the_face": 0.125, "share_with_under_four_bonds": 0.062}, "largest_force_left_ev_angstrom": 0.109, "quench_ps": 13.8, "structure_from_learned_potential": {"lattice_angstrom": [[10.88, 0.0, 0.0], [0.0, 10.88, 0.0], [0.0, 0.0, 32.809]], "sites_fractional": [["Si", 0.9776, 0.9888, 0.418], ["Si", 0.2542, 0.2727, 0.4095], ["Si", 0.9774, 0.4847, 0.4245], ["Si", 0.2865, 0.7819, 0.4173], ["Si", 0.469, 0.001, 0.4154], ["Si", 0.8144, 0.2494, 0.411], ["Si", 0.4552, 0.4723, 0.4206], ["Si", 0.7762, 0.7869, 0.4055], ["Si", 0.1208, 0.3975, 0.3738], ["Si", 0.363, 0.1272, 0.3697], ["Si", 0.1278, 0.8768, 0.3786], ["Si", 0.3791, 0.6279, 0.3751], ["Si", 0.6251, 0.3692, 0.3793], ["Si", 0.8872, 0.1098, 0.3657], ["Si", 0.6123, 0.8834, 0.3746], ["Si", 0.8746, 0.6193, 0.3774], ["Si", 0.0079, 0.2558, 0.3309], ["Si", 0.2424, 0.9961, 0.3313], ["Si", 0.0029, 0.7492, 0.335], ["Si", 0.2535, 0.5089, 0.3314], ["Si", 0.5024, 0.2503, 0.3329], ["Si", 0.7445, 0.9963, 0.3303], ["Si", 0.5028, 0.7475, 0.3322], ["Si", 0.7459, 0.4975, 0.3348], ["Si", 0.125, 0.125, 0.2902], ["Si", 0.375, 0.375, 0.2902], ["Si", 0.125, 0.625, 0.2902], ["Si", 0.375, 0.875, 0.2902], ["Si", 0.625, 0.125, 0.2902], ["Si", 0.875, 0.375, 0.2902], ["Si", 0.625, 0.625, 0.2902], ["Si", 0.875, 0.875, 0.2902], ["Si", 0.0, 0.0, 0.2487], ["Si", 0.25, 0.25, 0.2487], ["Si", 0.0, 0.5, 0.2487], ["Si", 0.25, 0.75, 0.2487], ["Si", 0.5, 0.0, 0.2487], ["Si", 0.75, 0.25, 0.2487], ["Si", 0.5, 0.5, 0.2487], ["Si", 0.75, 0.75, 0.2487], ["Si", 0.125, 0.375, 0.2073], ["Si", 0.375, 0.125, 0.2073], ["Si", 0.125, 0.875, 0.2073], ["Si", 0.375, 0.625, 0.2073], ["Si", 0.625, 0.375, 0.2073], ["Si", 0.875, 0.125, 0.2073], ["Si", 0.625, 0.875, 0.2073], ["Si", 0.875, 0.625, 0.2073], ["Si", 0.0, 0.25, 0.1658], ["Si", 0.25, 0.0, 0.1658], ["Si", 0.0, 0.75, 0.1658], ["Si", 0.25, 0.5, 0.1658], ["Si", 0.5, 0.25, 0.1658], ["Si", 0.75, 0.0, 0.1658], ["Si", 0.5, 0.75, 0.1658], ["Si", 0.75, 0.5, 0.1658], ["Si", 0.125, 0.125, 0.1244], ["Si", 0.375, 0.375, 0.1244], ["Si", 0.125, 0.625, 0.1244], ["Si", 0.375, 0.875, 0.1244], ["Si", 0.625, 0.125, 0.1244], ["Si", 0.875, 0.375, 0.1244], ["Si", 0.625, 0.625, 0.1244], ["Si", 0.875, 0.875, 0.1244], ["Si", 0.0052, 0.9923, 0.0814], ["Si", 0.2538, 0.2486, 0.0815], ["Si", 0.0035, 0.4992, 0.0836], ["Si", 0.256, 0.7421, 0.0836], ["Si", 0.5068, 0.9933, 0.0844], ["Si", 0.7544, 0.2442, 0.0831], ["Si", 0.501, 0.4999, 0.0796], ["Si", 0.7537, 0.7458, 0.0797], ["Si", 0.1326, 0.3839, 0.0411], ["Si", 0.381, 0.1132, 0.0436], ["Si", 0.1377, 0.8631, 0.0412], ["Si", 0.3696, 0.6241, 0.0364], ["Si", 0.6348, 0.3709, 0.041], ["Si", 0.8697, 0.1091, 0.0411], ["Si", 0.6254, 0.8752, 0.0392], ["Si", 0.8861, 0.6171, 0.0386], ["Si", 0.9901, 0.2569, 0.0094], ["Si", 0.2961, 0.9552, 0.0017], ["Si", 0.0324, 0.725, 0.997], ["Si", 0.2211, 0.5249, 0.9894], ["Si", 0.5255, 0.2235, 0.0036], ["Si", 0.7189, 0.0194, 0.9922], ["Si", 0.4638, 0.7885, 0.9999], ["Si", 0.7906, 0.4602, 0.9977], ["Si", 0.0049, 0.7571, 0.6665], ["N", 0.3025, 0.8544, 0.8277], ["O", 0.2411, 0.2255, 0.9198], ["O", 0.4905, 0.8392, 0.5865], ["O", 0.042, 0.4863, 0.6591], ["Si", 0.8267, 0.481, 0.5066], ["O", 0.5807, 0.5355, 0.9017], ["N", 0.8668, 0.6872, 0.6591], ["Hf", 0.0603, 0.6683, 0.763], ["O", 0.253, 0.03, 0.8722], ["Hf", 0.6007, 0.468, 0.6342], ["O", 0.7451, 0.7866, 0.8016], ["Hf", 0.1564, 0.4628, 0.8269], ["O", 0.0446, 0.0899, 0.907], ["O", 0.8254, 0.3033, 0.6815], ["O", 0.1454, 0.541, 0.8804], ["O", 0.491, 0.4515, 0.7515], ["N", 0.7898, 0.6851, 0.8947], ["O", 0.6367, 0.4018, 0.5693], ["N", 0.9466, 0.3307, 0.4179], ["Hf", 0.8078, 0.653, 0.5961], ["Si", 0.152, 0.12, 0.9411], ["Hf", 0.8703, 0.4828, 0.6772], ["Si", 0.3441, 0.3294, 0.939], ["O", 0.3991, 0.0417, 0.7091], ["O", 0.3578, 0.6365, 0.5844], ["O", 0.7649, 0.9545, 0.9502], ["N", 0.3682, 0.9055, 0.4415], ["O", 0.1535, 0.3657, 0.7671], ["O", 0.7464, 0.073, 0.6654], ["O", 0.2723, 0.4579, 0.9477], ["N", 0.4106, 0.2904, 0.9803], ["N", 0.959, 0.4899, 0.4768], ["N", 0.9651, 0.5592, 0.8119], ["O", 0.6141, 0.648, 0.6146], ["Si", 0.5964, 0.7985, 0.6177], ["N", 0.1214, 0.6305, 0.9651], ["O", 0.3644, 0.157, 0.6355], ["Si", 0.003, 0.1709, 0.8674], ["O", 0.3224, 0.0853, 0.5031], ["Si", 0.3051, 0.943, 0.4908], ["O", 0.7437, 0.8811, 0.7345], ["N", 0.4525, 0.0853, 0.8358], ["N", 0.0762, 0.7632, 0.7123], ["O", 0.5898, 0.6691, 0.749], ["O", 0.7835, 0.2287, 0.6051], ["Hf", 0.1178, 0.8928, 0.8439], ["O", 0.5167, 0.7327, 0.9574], ["N", 0.3685, 0.3477, 0.4367], ["O", 0.9808, 0.5886, 0.5847], ["O", 0.8655, 0.9077, 0.8578], ["Si", 0.3842, 0.9579, 0.8577], ["N", 0.7919, 0.4714, 0.6184], ["O", 0.4754, 0.8865, 0.8878], ["N", 0.8868, 0.3204, 0.7991], ["O", 0.2362, 0.6909, 0.4535], ["O", 0.9572, 0.8141, 0.9674], ["Si", 0.7875, 0.3157, 0.8427], ["O", 0.9372, 0.52, 0.7373], ["O", 0.8721, 0.88, 0.4277], ["O", 0.414, 0.3331, 0.8939], ["N", 0.4688, 0.6231, 0.8391], ["Hf", 0.5447, 0.4835, 0.5194], ["O", 0.1602, 0.8905, 0.4863], ["N", 0.8851, 0.371, 0.5403], ["O", 0.3646, 0.4311, 0.5404], ["O", 0.3508, 0.275, 0.6961], ["O", 0.1773, 0.2256, 0.4499], ["Si", 0.4357, 0.2853, 0.6489], ["Hf", 0.0658, 0.4818, 0.5386], ["Hf", 0.8835, 0.7105, 0.8387], ["O", 0.7011, 0.0692, 0.8034], ["Hf", 0.7683, 0.8969, 0.6709], ["N", 0.3347, 0.8146, 0.5223], ["N", 0.4138, 0.4216, 0.6245], ["O", 0.6988, 0.4341, 0.4852], ["Hf", 0.0557, 0.2175, 0.7843], ["Si", 0.6185, 0.5237, 0.7412], ["N", 0.3409, 0.3817, 0.8218], ["Si", 0.7323, 0.544, 0.9054], ["Si", 0.4271, 0.7386, 0.5556], ["N", 0.7894, 0.2108, 0.4614], ["O", 0.222, 0.6156, 0.7878], ["O", 0.5445, 0.0941, 0.4445], ["O", 0.2208, 0.9339, 0.7549], ["Si", 0.206, 0.7484, 0.499], ["O", 0.9652, 0.9081, 0.6656], ["O", 0.1331, 0.645, 0.5221], ["O", 0.728, 0.4942, 0.7744], ["Hf", 0.506, 0.4391, 0.851], ["Hf", 0.3005, 0.2136, 0.8539], ["O", 0.1121, 0.7067, 0.6348], ["O", 0.4979, 0.5367, 0.4618], ["Si", 0.0877, 0.5646, 0.6202], ["Hf", 0.3128, 0.2708, 0.4966], ["Hf", 0.8506, 0.9632, 0.7974], ["O", 0.8623, 0.2168, 0.8721], ["O", 0.4962, 0.1904, 0.7701], ["Hf", 0.389, 0.718, 0.7956], ["N", 0.1771, 0.475, 0.5911], ["O", 0.2306, 0.0064, 0.9582], ["Hf", 0.0824, 0.9577, 0.718], ["Hf", 0.6132, 0.2571, 0.459], ["O", 0.2556, 0.1633, 0.7878], ["O", 0.5317, 0.6576, 0.5335], ["Si", 0.5798, 0.1567, 0.8121], ["N", 0.0054, 0.8179, 0.7984], ["O", 0.2925, 0.7034, 0.9108], ["N", 0.5894, 0.2823, 0.6547], ["N", 0.0539, 0.7706, 0.887], ["Si", 0.1488, 0.6611, 0.911], ["O", 0.0102, 0.0678, 0.8289], ["O", 0.5913, 0.8432, 0.664], ["O", 0.1711, 0.0888, 0.6862], ["N", 0.5046, 0.8662, 0.7751], ["O", 0.7908, 0.6009, 0.5344], ["Si", 0.6422, 0.8054, 0.7634], ["Hf", 0.382, 0.0084, 0.7682], ["N", 0.6327, 0.2913, 0.8339], ["Si", 0.3284, 0.4881, 0.5865], ["O", 0.6665, 0.5098, 0.6944], ["Hf", 0.3575, 0.3202, 0.7613], ["Si", 0.8769, 0.4671, 0.7802], ["O", 0.7591, 0.5055, 0.952], ["Hf", 0.9886, 0.2509, 0.4756], ["O", 0.5027, 0.2885, 0.5048], ["N", 0.1079, 0.2728, 0.847], ["O", 0.9686, 0.0608, 0.754], ["O", 0.1362, 0.3197, 0.5162], ["Si", 0.7834, 0.3591, 0.5808], ["Si", 0.3129, 0.1259, 0.6815], ["Hf", 0.4664, 0.7078, 0.8993], ["O", 0.0776, 0.187, 0.9765], ["O", 0.7398, 0.8376, 0.6056], ["O", 0.7811, 0.4457, 0.87], ["O", 0.9973, 0.0741, 0.4574], ["N", 0.6237, 0.1308, 0.9816], ["Hf", 0.8663, 0.8448, 0.9171], ["O", 0.8938, 0.3537, 0.9882], ["Si", 0.7348, 0.2175, 0.6534]]}, "structure_after_r2scan": {"lattice_angstrom": [[10.88, 0.0, 0.0], [0.0, 10.88, 0.0], [0.0, 0.0, 32.809]], "sites_fractional": [["Si", 0.9756, 0.9935, 0.4161], ["Si", 0.251, 0.2775, 0.4093], ["Si", 0.9703, 0.4851, 0.424], ["Si", 0.2825, 0.7808, 0.417], ["Si", 0.4622, 0.0049, 0.4162], ["Si", 0.8026, 0.2528, 0.4109], ["Si", 0.4553, 0.4727, 0.4205], ["Si", 0.7757, 0.7949, 0.402], ["Si", 0.1171, 0.4013, 0.374], ["Si", 0.3578, 0.1293, 0.3702], ["Si", 0.126, 0.8778, 0.3784], ["Si", 0.3781, 0.6283, 0.3749], ["Si", 0.6226, 0.3708, 0.3795], ["Si", 0.8818, 0.1156, 0.3655], ["Si", 0.6053, 0.8877, 0.3745], ["Si", 0.8719, 0.6216, 0.3765], ["Si", 0.0078, 0.2572, 0.331], ["Si", 0.2422, 0.9957, 0.331], ["Si", 0.0029, 0.7509, 0.3344], ["Si", 0.2522, 0.5082, 0.3315], ["Si", 0.5003, 0.2494, 0.3331], ["Si", 0.7447, 0.996, 0.3301], ["Si", 0.5018, 0.7476, 0.3318], ["Si", 0.7451, 0.4971, 0.3343], ["Si", 0.125, 0.125, 0.2902], ["Si", 0.375, 0.375, 0.2902], ["Si", 0.125, 0.625, 0.2902], ["Si", 0.375, 0.875, 0.2902], ["Si", 0.625, 0.125, 0.2902], ["Si", 0.875, 0.375, 0.2902], ["Si", 0.625, 0.625, 0.2902], ["Si", 0.875, 0.875, 0.2902], ["Si", 0.0, 0.0, 0.2487], ["Si", 0.25, 0.25, 0.2487], ["Si", 0.0, 0.5, 0.2487], ["Si", 0.25, 0.75, 0.2487], ["Si", 0.5, 0.0, 0.2487], ["Si", 0.75, 0.25, 0.2487], ["Si", 0.5, 0.5, 0.2487], ["Si", 0.75, 0.75, 0.2487], ["Si", 0.125, 0.375, 0.2073], ["Si", 0.375, 0.125, 0.2073], ["Si", 0.125, 0.875, 0.2073], ["Si", 0.375, 0.625, 0.2073], ["Si", 0.625, 0.375, 0.2073], ["Si", 0.875, 0.125, 0.2073], ["Si", 0.625, 0.875, 0.2073], ["Si", 0.875, 0.625, 0.2073], ["Si", 0.0, 0.25, 0.1658], ["Si", 0.25, 0.0, 0.1658], ["Si", 0.0, 0.75, 0.1658], ["Si", 0.25, 0.5, 0.1658], ["Si", 0.5, 0.25, 0.1658], ["Si", 0.75, 0.0, 0.1658], ["Si", 0.5, 0.75, 0.1658], ["Si", 0.75, 0.5, 0.1658], ["Si", 0.125, 0.125, 0.1244], ["Si", 0.375, 0.375, 0.1244], ["Si", 0.125, 0.625, 0.1244], ["Si", 0.375, 0.875, 0.1244], ["Si", 0.625, 0.125, 0.1244], ["Si", 0.875, 0.375, 0.1244], ["Si", 0.625, 0.625, 0.1244], ["Si", 0.875, 0.875, 0.1244], ["Si", 0.0035, 0.9944, 0.0819], ["Si", 0.2499, 0.2535, 0.0818], ["Si", 0.0009, 0.5014, 0.0838], ["Si", 0.2536, 0.7445, 0.0836], ["Si", 0.5053, 0.9969, 0.0842], ["Si", 0.7522, 0.2461, 0.0834], ["Si", 0.4982, 0.5031, 0.08], ["Si", 0.752, 0.7468, 0.0802], ["Si", 0.1306, 0.3895, 0.0411], ["Si", 0.3708, 0.1136, 0.0446], ["Si", 0.1343, 0.8669, 0.0416], ["Si", 0.3685, 0.6284, 0.0364], ["Si", 0.6345, 0.3775, 0.0421], ["Si", 0.8705, 0.1139, 0.042], ["Si", 0.6225, 0.8759, 0.04], ["Si", 0.8821, 0.6189, 0.0388], ["Si", 0.9882, 0.2628, 0.0103], ["Si", 0.2906, 0.9575, 0.0017], ["Si", 0.0267, 0.7294, 0.9986], ["Si", 0.2187, 0.5323, 0.9905], ["Si", 0.5204, 0.2302, 0.0064], ["Si", 0.7218, 0.0223, 0.9957], ["Si", 0.4597, 0.7941, 0.0006], ["Si", 0.789, 0.463, 0.9976], ["Si", 0.9903, 0.7718, 0.6667], ["N", 0.2969, 0.8652, 0.8282], ["O", 0.2382, 0.2335, 0.9215], ["O", 0.4754, 0.851, 0.5849], ["O", 0.0267, 0.5016, 0.6592], ["Si", 0.8137, 0.486, 0.507], ["O", 0.5707, 0.548, 0.9037], ["N", 0.852, 0.7033, 0.6583], ["Hf", 0.0533, 0.6833, 0.7645], ["O", 0.2469, 0.0402, 0.8731], ["Hf", 0.5867, 0.4863, 0.6359], ["O", 0.7398, 0.8026, 0.8019], ["Hf", 0.154, 0.4773, 0.8282], ["O", 0.0397, 0.1028, 0.9084], ["O", 0.8123, 0.321, 0.6833], ["O", 0.1405, 0.5531, 0.8819], ["O", 0.4825, 0.4639, 0.7536], ["N", 0.7804, 0.6974, 0.8966], ["O", 0.6228, 0.4137, 0.5707], ["N", 0.9368, 0.3332, 0.4158], ["Hf", 0.7943, 0.666, 0.5951], ["Si", 0.1492, 0.1267, 0.9422], ["Hf", 0.8578, 0.5, 0.6786], ["Si", 0.3416, 0.3362, 0.9402], ["O", 0.389, 0.0569, 0.7101], ["O", 0.342, 0.648, 0.5851], ["O", 0.7636, 0.9679, 0.9518], ["N", 0.3611, 0.9068, 0.4411], ["O", 0.1471, 0.3787, 0.7686], ["O", 0.7337, 0.0889, 0.6678], ["O", 0.2744, 0.4665, 0.9491], ["N", 0.4051, 0.2901, 0.9819], ["N", 0.9453, 0.4872, 0.4764], ["N", 0.9592, 0.5738, 0.8127], ["O", 0.5992, 0.663, 0.6149], ["Si", 0.5826, 0.8141, 0.6161], ["N", 0.1171, 0.637, 0.9664], ["O", 0.3541, 0.1706, 0.6366], ["Si", 0.9971, 0.1858, 0.869], ["O", 0.3076, 0.088, 0.5013], ["Si", 0.2911, 0.9453, 0.4892], ["O", 0.7294, 0.8872, 0.7325], ["N", 0.4451, 0.0984, 0.8371], ["N", 0.0582, 0.7752, 0.7131], ["O", 0.5733, 0.6827, 0.7533], ["O", 0.7696, 0.2433, 0.6075], ["Hf", 0.1141, 0.9041, 0.8462], ["O", 0.5125, 0.7433, 0.9576], ["N", 0.3684, 0.3478, 0.4364], ["O", 0.967, 0.6015, 0.5848], ["O", 0.8565, 0.9195, 0.86], ["Si", 0.3786, 0.9693, 0.8581], ["N", 0.7756, 0.4869, 0.6198], ["O", 0.47, 0.8982, 0.8882], ["N", 0.8797, 0.335, 0.8], ["O", 0.2303, 0.69, 0.453], ["O", 0.9489, 0.8186, 0.9697], ["Si", 0.7799, 0.3294, 0.8429], ["O", 0.9285, 0.5338, 0.7381], ["O", 0.8694, 0.8839, 0.4259], ["O", 0.412, 0.3419, 0.8956], ["N", 0.4609, 0.6341, 0.8402], ["Hf", 0.5305, 0.4902, 0.5201], ["O", 0.1472, 0.8909, 0.483], ["N", 0.8718, 0.3827, 0.5427], ["O", 0.351, 0.4423, 0.5409], ["O", 0.3382, 0.2887, 0.6972], ["O", 0.1702, 0.2366, 0.4497], ["Si", 0.424, 0.2995, 0.6499], ["Hf", 0.0515, 0.4857, 0.5392], ["Hf", 0.8749, 0.7222, 0.8404], ["O", 0.6938, 0.0801, 0.8041], ["Hf", 0.7546, 0.911, 0.6704], ["N", 0.3171, 0.8194, 0.5218], ["N", 0.4012, 0.4347, 0.6251], ["O", 0.6861, 0.4342, 0.4868], ["Hf", 0.0507, 0.2306, 0.7858], ["Si", 0.6083, 0.5387, 0.7434], ["N", 0.3359, 0.3918, 0.8237], ["Si", 0.7223, 0.5562, 0.9067], ["Si", 0.4113, 0.7471, 0.5554], ["N", 0.7813, 0.2157, 0.4616], ["O", 0.2166, 0.6288, 0.7887], ["O", 0.5366, 0.0973, 0.4457], ["O", 0.2124, 0.94, 0.7538], ["Si", 0.1922, 0.7503, 0.4975], ["O", 0.9531, 0.9231, 0.666], ["O", 0.1151, 0.6487, 0.52], ["O", 0.7206, 0.5108, 0.7757], ["Hf", 0.5023, 0.45, 0.8525], ["Hf", 0.2958, 0.2249, 0.8556], ["O", 0.0982, 0.7212, 0.6352], ["O", 0.491, 0.5408, 0.462], ["Si", 0.0741, 0.5792, 0.6202], ["Hf", 0.3003, 0.2748, 0.497], ["Hf", 0.8464, 0.9779, 0.8007], ["O", 0.8572, 0.2351, 0.8736], ["O", 0.4877, 0.202, 0.7711], ["Hf", 0.3855, 0.7279, 0.7958], ["N", 0.1626, 0.4862, 0.5917], ["O", 0.2273, 0.0104, 0.958], ["Hf", 0.0713, 0.9701, 0.7185], ["Hf", 0.6031, 0.2603, 0.4615], ["O", 0.2465, 0.1738, 0.7885], ["O", 0.5159, 0.6648, 0.5337], ["Si", 0.5722, 0.1671, 0.8128], ["N", 0.9986, 0.8306, 0.8011], ["O", 0.2847, 0.7188, 0.9121], ["N", 0.5768, 0.2992, 0.6567], ["N", 0.0458, 0.782, 0.8889], ["Si", 0.1422, 0.6728, 0.9129], ["O", 0.0017, 0.0815, 0.8311], ["O", 0.5771, 0.862, 0.6621], ["O", 0.1605, 0.1015, 0.6872], ["N", 0.4973, 0.8833, 0.7771], ["O", 0.7768, 0.6091, 0.5334], ["Si", 0.6336, 0.8209, 0.7647], ["Hf", 0.3704, 0.0198, 0.7687], ["N", 0.6258, 0.3014, 0.8344], ["Si", 0.3142, 0.4991, 0.5869], ["O", 0.6534, 0.5305, 0.6962], ["Hf", 0.3506, 0.3314, 0.7627], ["Si", 0.8699, 0.4816, 0.7812], ["O", 0.7531, 0.5079, 0.952], ["Hf", 0.9785, 0.2549, 0.4743], ["O", 0.4889, 0.2924, 0.5069], ["N", 0.1027, 0.2856, 0.8481], ["O", 0.964, 0.0731, 0.7564], ["O", 0.1249, 0.3253, 0.5169], ["Si", 0.7687, 0.3727, 0.5828], ["Si", 0.3018, 0.1396, 0.6823], ["Hf", 0.4585, 0.7204, 0.8999], ["O", 0.0786, 0.1897, 0.979], ["O", 0.7255, 0.8509, 0.6035], ["O", 0.7666, 0.4623, 0.869], ["O", 0.9944, 0.0794, 0.4554], ["N", 0.6164, 0.1284, 0.9895], ["Hf", 0.8616, 0.8543, 0.9191], ["O", 0.8901, 0.355, 0.9876], ["Si", 0.7213, 0.2334, 0.6558]]}, "definitions": "The barrier for holes is the channel's valence edge less the insulator's, and that for electrons is the insulator's conduction edge less the channel's. By our own rule, the glass's valence edge passes over one filled level for every 20 anions, which in oxides usually puts it 0.2 to 0.7 eV under the highest, and with nitrogen can put it further. Its conduction edge passes over up to as many empty levels that are spread over fewer than ten atoms.", "run_times": ["r²SCAN and HSE06 on the channel's crystal in our DFT code (8 atoms): 26 s on 16 vCPUs (Intel Xeon).", "melt, quench and vibrations of the glass with PET-MAD, 6 runs (115 atoms): 854 to 1,051 s each on 4 vCPUs (Intel Xeon).", "r²SCAN relaxation of the glass in our DFT code, 6 runs (115 atoms): 236 to 653 s each on 16 vCPUs (AMD EPYC, Intel Xeon).", "levels of the glass in our DFT code, once with HSE06 and twice with dielectric-dependent PBE0, 6 runs (115 atoms): 371 to 862 s each on 16 vCPUs (AMD EPYC, Intel Xeon).", "melt and quench of the insulator on the channel with PET-MAD, 10 runs (228 atoms): 1,115 to 1,429 s each on 16 vCPUs (AMD EPYC).", "r²SCAN relaxation of the stack in our DFT code, 10 runs (228 atoms): 126 to 546 s each on 16 vCPUs (AMD EPYC, Intel Xeon)."]}